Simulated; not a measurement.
{"formula": "CsCuBr2Cl", "space_group": "I4/mmm", "property": "effective masses", "method": {"name": "r²SCAN+rVV10 without spin–orbit coupling or phonons, as the bare bands' conductivity masses, averaged over each edge's carriers at 300 K", "program": "The DFT code and BoltzTraP2 26.3.1"}, "notes": ["A carrier's mass is the harmonic mean over directions.", "The distance to the next band is the least at one k-point, among the states within 0.1 eV of the edge.", "Values are capped at 50 mₑ. A heavier mass is only rough, and the interpolation's noise can make it far too light.", "Coordinates of k are in the reciprocal axes of the conventional cell."], "caution": "Some of these results are doubtful; see the notes after them.", "structure": {"cell": {"a": 7.294, "c": 10.625}, "sites": [["Cs", "4d", 0, 0.5, 0.25], ["Cu", "2a", 0, 0, 0], ["Cu", "2b", 0, 0, 0.5], ["Br", "8h", 0.2306, 0.2306, 0], ["Cl", "4e", 0, 0, 0.2944]], "relaxed_in": "r²SCAN+rVV10", "starting_structure": "a calculated one from the Open Quantum Materials Database"}, "values": {"electron_mass_mₑ": 0.23, "electron_masses_by_direction_mₑ": {"in the ab plane": 0.15, "along c": "over 50"}, "electron_density_of_states_mass_mₑ": 1.9, "effective_density_of_conduction_states_at_300_K_per_cm3": 6.5e+19, "conduction_bottom_at": "near k = (0.5, 0, 0)", "distance_to_the_next_conduction_band_eV": 4.03, "hole_mass_mₑ": 0.32, "hole_masses_by_direction_mₑ": {"in the ab plane": 0.22, "along c": 2.1}, "hole_density_of_states_mass_mₑ": 1.6, "effective_density_of_valence_states_at_300_K_per_cm3": 5.3e+19, "valence_top_at": "near k = (0.33, 0, 0)", "distance_to_the_next_valence_band_eV": 0.44}, "ground_state": {"method": "r²SCAN+rVV10", "program": "dft", "energy_above_hull_meV_per_atom": 0, "magnetic_order": "none"}, "notes_on_the_results": {"notes": ["Electrons, whose edge lies at a point near k = (0.5, 0, 0): 0.15 mₑ in the ab plane and 460 along c, with a harmonic mean of 0.23. Their density-of-states mass, with all bands and valleys, is 1.89 mₑ. At the edge's own wavevector, the next band lies 4.56 eV higher. Among the states within 0.1 eV of the edge, that vertical distance falls to about 4.03 eV.", "The gap of these bands, 0.12 eV, is well under HSE06's with spin–orbit coupling, 0.38, so a light band's mass is probably too light.", "The remaining notes are on the crystal's structure and ground state.", "In r²SCAN+rVV10, a gap as narrow as this crystal's is often half the real one, or less."], "on_the_method": {"known_error": "These bands' gap is far from HSE06's, which our tests don't cover, and a light band's mass can then be off by a factor of two or more."}}, "run_times": {"this_property": ["r²SCAN+rVV10 single point with band energies, 2 runs (10 atoms, 75 k-points): 8 s (bands at 2 k-points) and 16 s (bands at 27 k-points) on 4 vCPUs (Intel Xeon).", "r²SCAN+rVV10 single point with band energies, 5 runs (10 atoms, 75 k-points): from 11 s (bands at 141 k-points) to 20 s (bands at 320 k-points) on 16 vCPUs (Intel Xeon), summing to 70 s.", "BoltzTraP2, band interpolation and Boltzmann transport (10 atoms, 3 bands, 646 irreducible k-points): 19 s on 4 vCPUs (Intel Xeon).", "Together these used 22 vCPU-minutes."]}}